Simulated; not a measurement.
{"formula": "K2CuGa3Se6", "space_group": "C2/c", "property": "the band gap in LAK, TASK, mTASK or HLE17, semilocal stand-ins for a hybrid", "method": {"name": "a meta-GGA made for gaps, starting from the crystal as relaxed in r²SCAN+rVV10", "program": "VASP 6.6.1", "settings": {"functional": "TASK"}, "run_in": "TASK", "in_general": "Each meta-GGA is self-consistent on the ground state's structure and magnetic order, without spin–orbit coupling. Against measured gaps, our mean signed errors for s–p semiconductors and for insulators over 4.5 eV were: TASK +0.1 and −0.5 eV, mTASK +0.4 and +0.5, LAK −0.2 and −2.4, HLE17 −0.3 and −1.7, and r²SCAN −0.6 and −2.5. All were low for oxides with empty d shells, and TASK averaged −0.7 in oxides and fluorides. VASP gives the levels, and our own scripts find the band edges. Any check in GPAW calls Libxc through a wrapper of our own for LAK and HLE17, and makes some of its PAW files afresh."}, "structure": {"cell": {"a": 10.986, "b": 11.01, "c": 20.649, "beta": 97.7}, "sites": [["K", "8f", 0.0861, 0.1924, 0.0811], ["K", "8f", 0.1706, 0.4331, 0.4187], ["Cu", "8f", 0.2505, 0.3129, 0.2501], ["Ga", "4e", 0, 0.0576, 0.25], ["Ga", "4e", 0, 0.5679, 0.25], ["Ga", "8f", 0.0336, 0.1874, 0.8817], ["Ga", "8f", 0.2173, 0.437, 0.6192], ["Se", "8f", 0.0867, 0.3003, 0.5484], ["Se", "8f", 0.1008, 0.4336, 0.1814], ["Se", "8f", 0.114, 0.0569, 0.6798], ["Se", "8f", 0.1349, 0.1922, 0.3186], ["Se", "8f", 0.1497, 0.3177, 0.82], ["Se", "8f", 0.1887, 0.0741, 0.9518]], "relaxed_in": "r²SCAN+rVV10", "starting_structure": "a measured one from the Crystallography Open Database"}, "values": {"band_gap_in_TASK_in_eV": 2.33, "excess_of_the_least_direct_gap_over_the_band_gap_in_TASK_in_eV": 0}, "notes_on_the_results": {"notes": ["Band gap in TASK, by VASP, on the structure that r²SCAN+rVV10 gave: 2.33 eV, direct, at Γ.", "Band gap in r²SCAN+rVV10 itself, by our DFT code in the ground state: 1.66 eV, direct, at Γ."]}, "run_times": {"this_calculation": ["VASP, TASK ground state and band-edge search (48 atoms, 9 k-points): 2.5 h on 16 vCPUs (Intel Xeon)."]}}